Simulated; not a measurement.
{"formula": "RbPaIrO6", "space_group": "Imma", "property": "magnetic ground state among collinear orders", "method": {"name": "r²SCAN", "program": "dft", "known_error": "On insulators without a U in our tests, it told rightly whether a magnet has a net moment or is an antiferromagnet in 124 of 135, missed measured ordered moments by 0.4 μB on average, and gave an order to 9 of 22 that really have none. Its competing phases and elements may have used any of our builds. Put on one zero, their energies agreed within 0.13 meV per atom in nine of ten, but about one magnetic run in fifty ended in another state."}, "notes": ["The moments are spins alone, and a site's is that within a sphere whose radius is about 0.4 of its atom's shortest bond. That holds only a third to three quarters of a 4d or 5d ion's spin.", "A label such as O3 counts that element's sites, in the structure's order.", "The values with spin–orbit coupling rest on a further run, with no atom moved and the spins started along c. All the others leave it out.", "Few compounds of Pa have been made, so a missing competing phase is likelier than usual.", "The ground state's two gaps alone don't show whether spin–orbit coupling has inverted the bands.", "With spin–orbit coupling a gap in r²SCAN is usually too narrow, unless the bands are inverted, so it needn't be nearer the real one than the gap without.", "The magnetic orders were compared without spin–orbit coupling, which is strong on Ir, and can change which is lowest."], "caution": "Some of these results are doubtful; see the notes after them.", "values": {"magnetic_order": "antiferromagnetic", "kind_of_order_is_decided_in_this_method": true, "net_moment_μB_per_formula_unit": 0.0, "site_moments_μB": {"Ir": [0.93, -0.93], "O3": [0.16, -0.16]}, "with_spin_orbit": {"sizes_of_spin_moments_μB": {"Ir": 0.85, "O": {"from": 0.0, "to": 0.14}}, "net_spin_moment_μB_per_formula_unit": 0.08}, "without_it_on_the_same_k_points": {"sizes_of_spin_moments_μB": {"Ir": 0.93, "O": {"from": 0.0, "to": 0.16}}, "net_spin_moment_μB_per_formula_unit": 0.0}, "list_of_orders": [{"order": "the ground state's order (spins opposed in all of the Ir–Ir pairs at 3.66 Å and all at 6.67 Å)", "energy_meV_per_magnetic_atom": -126}, {"order": "spins opposed in all of the Ir–Ir pairs at 3.66 Å and half at 6.67 Å", "energy_meV_per_magnetic_atom": -123}, {"order": "spins opposed in all of the Ir–Ir pairs at 3.66 Å and none at 6.67 Å", "energy_meV_per_magnetic_atom": -114}, {"order": "spins opposed in half of the Ir–Ir pairs at 3.66 Å and half at 6.67 Å", "energy_meV_per_magnetic_atom": -65}, {"order": "parallel spins", "energy_meV_per_magnetic_atom": 0}]}, "structure": {"cell": {"a": 7.32, "b": 7.925, "c": 10.742}, "sites": [["Rb", "4e", 0, 0.25, 0.5946], ["Pa", "4a", 0, 0, 0], ["Ir", "4c", 0.25, 0.25, 0.25], ["O", "4e", 0, 0.25, 0.2927], ["O", "4e", 0, 0.25, 0.9221], ["O", "16j", 0.2144, 0.079, 0.1267]], "relaxed_in": "r²SCAN", "starting_structure": "a calculated one from the Alexandria database"}, "ground_state": {"method": "r²SCAN", "program": "dft", "energy_above_hull_meV_per_atom": 68}, "notes_on_the_results": {"notes": ["By their coarse meshes of k-points, the list's energies can be several meV off.", "Spins are opposed in all of the Ir–Ir pairs at 3.66 Å. The spins form alternating (101) layers, 3.0 Å apart. The pairs that O bridges at over 140° are Ir–O–Ir at 3.66 Å (152°), all opposed.", "This is the lowest state found from 15 collinear starts. The list's distances and energies, per Ir, are from rougher runs with fewer k-points, on one structure close to the final one. With the two compared states relaxed and with the full k-points, this state lies 112 meV per Ir below parallel spins. The list leaves out further states, from −3.9 up. In the list, the state at 0 is a metal.", "Without a U, the gap in r²SCAN of a compound with moments on an open d shell can be several times too narrow."]}}